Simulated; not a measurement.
{"formula": "C12H10Na2O6P2", "space_group": "C2/c", "property": "band gap under pressure", "method": {"name": "r²SCAN+rVV10, from cells of slightly less and more volume with the shape and atoms relaxed, at 0 K", "program": "dft", "known_error": "In our tests of r²SCAN on nine mostly stiff crystals without moments, the gap's dE/d ln V was on average 1.0 eV from the measured one and its dE/dP 7 meV per GPa, though a soft crystal's error per GPa can be many times that."}, "notes": ["The remaining notes are on the crystal's structure and ground state.", "The gap in r²SCAN+rVV10 is typically 20 to 30% too narrow, by our tests."], "values": {"gap_slope_with_pressure_meV_per_GPa": -87.9, "gap_slope_with_log_volume_eV": 1.69, "least_direct_gap_slope_with_log_volume_eV": 1.25, "hydrostatic_bulk_modulus_GPa": 19.3}, "structure": {"cell": {"a": 27.723, "b": 7.393, "c": 6.343, "beta": 99.48}, "sites": [["Na", "4e", 0, 0.0436, 0.25], ["Na", "4e", 0, 0.606, 0.25], ["H", "8f", 0.0753, 0.3514, 0.1646], ["H", "8f", 0.1075, 0.1245, 0.9157], ["H", "8f", 0.1726, 0.3987, 0.4357], ["H", "8f", 0.186, 0.1122, 0.147], ["H", "8f", 0.2518, 0.3854, 0.6646], ["C", "8f", 0.1339, 0.2648, 0.66], ["C", "8f", 0.139, 0.1828, 0.8606], ["C", "8f", 0.1755, 0.3359, 0.5921], ["C", "8f", 0.1842, 0.1762, 0.9923], ["C", "8f", 0.2206, 0.3283, 0.7236], ["C", "8f", 0.226, 0.2511, 0.9285], ["P", "8f", 0.0746, 0.2942, 0.503], ["O", "8f", 0.0386, 0.166, 0.5779], ["O", "8f", 0.0594, 0.4915, 0.509], ["O", "8f", 0.0787, 0.2431, 0.2641]], "relaxed_in": "r²SCAN+rVV10", "starting_structure": "a measured one from the Crystallography Open Database"}, "ground_state": {"method": "r²SCAN+rVV10", "program": "dft", "energy_above_hull_meV_per_atom": 125, "band_gap_eV": 3.34, "magnetic_order": "none"}, "notes_on_the_results": {"notes": ["With 2% less and more volume (steps of 0.02 in ln V), and the shape and atoms relaxed, the pressure changes by +0.42 and −0.35 GPa, which is a bulk modulus of 19.3 GPa. Each 1% of volume changes a by 0.42%, b by 0.50% and c by 0.20%, and the angles too.", "The r²SCAN+rVV10 gap changes by −35 meV when squeezed and by +32 meV when stretched, so dE/d ln V is 1.69 eV and dE/dP is −87.9 meV per GPa.", "The least direct gap changes by −26 meV when squeezed and by +24 meV when stretched, so its dE/d ln V is 1.25 eV and its dE/dP is −64.9 meV per GPa."]}, "run_times": {"this_property": ["r²SCAN+rVV10 relaxation in a fixed cell, 9 runs (64 atoms, 60 k-points): from 2.5 min (6 steps) to 4.3 min (9 steps) on 16 vCPUs, summing to 30 min.", "r²SCAN+rVV10 single point with band energies, 3 runs (64 atoms): from 28 s (15 k-points, bands at 49 k-points) to 33 s (20 k-points, bands at 48 k-points) on 16 vCPUs (AMD EPYC), summing to 91 s.", "Together these used 8.5 vCPU-hours."]}}